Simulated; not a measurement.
{"formula": "BaNiSn2Ge", "space_group": "I4mm", "property": "Mössbauer parameters", "of": {"nucleus": "119Sn"}, "method": {"name": "r²SCAN", "program": "dft", "known_error": "In our tests its isomer shifts missed 27 measured ones by 0.12 mm/s on average, and its splittings were typically a quarter off, and too large for tin(II)."}, "notes": ["The parameters are for atoms at rest. Velocities are for the γ ray of 23.87 keV. The splitting has the sign of eQVzz, for the excited level's tabulated quadrupole moment Q of −132 mb (Stone, IAEA, INDC(NDS)-0833, 2021).", "The isomer shift is against CaSnO₃ or SnO₂, from the density at the nucleus by a straight line that is fitted to the measured shifts of 27 sites. How well it ranks similar crystals hasn't been tested.", "Spin–orbit coupling is left out, which can move the gradients at and beside Sn. In our tests it moved some heavy elements' by next to nothing, and Bi's in Bi₂Se₃ by over half."], "structure": {"cell": {"a": 4.701, "c": 10.723}, "sites": [["Ba", "2a", 0, 0, 0], ["Ni", "2a", 0, 0, 0.3521], ["Sn", "4b", 0, 0.5, 0.2469], ["Ge", "2a", 0, 0, 0.5737]], "relaxed_in": "r²SCAN", "starting_structure": "a calculated one from the Open Quantum Materials Database"}, "values": {"sites": {"Sn": {"isomer_shift_mm_per_s": 2.2, "quadrupole_splitting_mm_per_s": -1.69, "Vzz_1e21_V_per_m2": 20.3, "asymmetry": 0.02, "Vzz_axis": "at right angles to c"}}}, "ground_state": {"method": "r²SCAN", "program": "dft", "energy_above_hull_meV_per_atom": 48, "magnetic_order": "none"}, "notes_on_the_results": {"notes": ["By Löwdin's projections, Sn's valence shell holds 1.45 s and 2.59 p electrons, of which the p orbital along the axis of Vzz holds 0.71 electrons, and the two across it 0.94 each on average. These counts move charge from anions to cations, so they compare only between sites with like neighbours, and to about 0.03 electron. In our tests such counts followed large changes of a gradient, but not always those of about 10%. In a few test crystals an s electron was worth about +3.6 mm/s of shift, and a p electron −0.4."]}, "run_times": {"this_property": ["r²SCAN single point with electric field gradients (5 atoms, 3,888 k-points): 18 s on 16 vCPUs (AMD EPYC).", "r²SCAN single point with electric field gradients (5 atoms, 1,600 k-points): 33 s on 4 vCPUs (AMD EPYC).", "r²SCAN single point (5 atoms, 864 k-points): 28 s on 4 vCPUs (AMD EPYC).", "Together these used 8.9 vCPU-minutes."]}}